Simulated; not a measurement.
{"formula": "BaMgPtAg", "space_group": "R3m", "property": "Bader charges", "method": {"name": "r²SCAN, with Bader's analysis of the density", "program": "our DFT code", "known_error": "In our tests on over 100 crystals, our DFT code's and VASP's mean charges of an element differed by 0.01 e in the median, and by about 0.3 e at most, in perchlorates, where our DFT code's match a calculation with all the electrons."}, "notes": ["A Bader charge is not an oxidation state: in a salt it's usually smaller, and in an alloy it also counts how the atoms share the space.", "Our own script averages the atoms' charges, and gives any maximum of the density on a bond between two like atoms of a non-metal or metalloid to those atoms.", "Electrons between the atoms, as in an electride, count as an atom's unless the density has a maximum there.", "The values leave out spin–orbit coupling."], "values": {"mean_charges_e": {"Ba": 1.25, "Mg": 1.47, "Pt": -1.89, "Ag": -0.84}, "mean_basin_volumes_Å3": {"Ba": 29.5, "Mg": 8.2, "Pt": 36.9, "Ag": 30.2}}, "structure": {"cell": {"a": 4.642, "c": 16.844}, "sites": [["Ba", "3a", 0, 0, 0], ["Mg", "3a", 0, 0, 0.4882], ["Pt", "3a", 0, 0, 0.8008], ["Ag", "3a", 0, 0, 0.198]], "relaxed_in": "r²SCAN", "starting_structure": "a calculated one from the Alexandria database"}, "ground_state": {"method": "r²SCAN", "program": "our DFT code", "energy_above_hull_meV_per_atom": 62, "magnetic_order": "none"}, "run_times": {"this_property": ["Our DFT code, r²SCAN single point with Bader charges (4 atoms, 1,960 k-points): 33 s on 4 vCPUs (AMD EPYC)."]}}